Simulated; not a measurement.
{"formula": "BaHfV2O8", "space_group": "P-3m1", "property": "dielectric response", "method": {"name": "r²SCAN perturbation theory, at 0 K", "program": "dft", "known_error": "In our tests against measurements, in r²SCAN, electronic permittivities under 5, in transition metals' compounds, were typically 10% off (4 crystals), and static ones under 20 were 4% off (85, mostly measured at room temperature)."}, "notes": ["The indices and the reflectance, at normal incidence, hold well below the gap and above the vibrations, and the polarisability is by Clausius and Mossotti's relation. A single permittivity is a mean over directions, and the single index and the reflectance follow from the mean electronic permittivity. The principal indices are listed lowest first, and the birefringence is their spread.", "Tensors have x along a and y in the plane of a and b, and a Born tensor is that of the atom at its site's listed position, with a row for each direction of the field. An element's sites are numbered in the structure's order.", "The listed frequencies are harmonic, at Γ and transverse, with each degenerate set given once. Stability away from Γ wasn't calculated.", "The values leave out spin–orbit coupling.", "The remaining notes are on the crystal's structure and ground state.", "In our tests on thirteen oxides of pentavalent V, the gap in r²SCAN was from 13% narrower than the measured one to 30% wider, and more often wider."], "values": {"static_permittivity": 17.7, "electronic_permittivity": 3.62, "ionic_permittivity": 14.1, "refractive_index": 1.9, "principal_refractive_indices": [1.853, 1.925, 1.925], "birefringence": 0.073, "reflectance_below_the_gap": 0.097, "electronic_polarisability_Å3_per_formula_unit": 22.1, "static_permittivity_tensor": [[22.0, 0, 0], [0, 22.0, 0], [0, 0, 9.05]], "electronic_permittivity_tensor": [[3.71, 0, 0], [0, 3.71, 0], [0, 0, 3.43]], "born_charges_e": [{"site": "Ba", "mean": 2.72, "tensor": [[2.6, 0, 0], [0, 2.6, 0], [0, 0, 2.94]]}, {"site": "Hf", "mean": 6.83, "tensor": [[6.89, 0, 0], [0, 6.89, 0], [0, 0, 6.69]]}, {"site": "V", "mean": 4.04, "tensor": [[4.39, 0, 0], [0, 4.39, 0], [0, 0, 3.34]]}, {"site": "O1", "mean": -1.46, "tensor": [[-0.87, 0, 0], [0, -0.87, 0], [0, 0, -2.65]]}, {"site": "O2", "mean": -2.45, "tensor": [[-3.69, 1.62, 1.43], [1.62, -1.82, -0.82], [1.05, -0.6, -1.84]]}], "infrared_active_frequencies_cm-1": [24, 134, 144, 189, 242, 305, 361, 411, 746, 872, 954], "permittivity_that_each_adds": [6.72, 0.96, 0.14, 3.72, 0.37, 0.13, 0.26, 0.06, 1.44, 0.26, 0.01], "other_optical_frequencies_cm-1": [41, 97, 99, 196, 220, 351, 398, 428, 780, 956, 989], "highest_polar_longitudinal_frequency_cm-1": 988}, "structure": {"cell": {"a": 5.615, "c": 7.291}, "sites": [["Ba", "1a", 0, 0, 0], ["Hf", "1b", 0, 0, 0.5], ["V", "2d", "1/3", "2/3", 0.2482], ["O", "2d", "1/3", "2/3", 0.0231], ["O", "6i", 0.1644, 0.8356, 0.3215]], "relaxed_in": "r²SCAN", "starting_structure": "a calculated one, made by putting other elements into a structure from the Materials Project or the Crystallography Open Database and relaxing it with the learned potential PET-OMat"}, "ground_state": {"method": "r²SCAN", "program": "dft", "energy_above_hull_meV_per_atom": 0, "magnetic_order": "none"}, "notes_on_the_results": {"notes": ["Of the 14.1 that the ions add to the mean permittivity, 6.72 comes from the vibration at 24 cm⁻¹ (kinetic energy 64% Ba, 18% O and 15% Hf), 3.72 from that at 189 cm⁻¹ (48% Hf and 42% O) and 1.44 from that at 746 cm⁻¹ (66% O and 34% V). The polar vibrations' mean frequency, weighted by what each adds and taken over inverse squares, is 34 cm⁻¹.", "The lowest optical vibration's kinetic energy is 64% Ba, 18% O and 15% Hf, and the highest one's 86% O and 14% V.", "The structure's symmetry forbids piezoelectricity."]}, "run_times": {"this_property": ["r²SCAN DFPT Γ-point phonons, permittivity and Born charges with their ground state (12 atoms, 4×4×4 k-mesh, further k-points of its own for the field's response): 23 s on 16 vCPUs (AMD EPYC)."]}}